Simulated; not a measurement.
{"material": "amorphous SiO₂/largely crystalline HfO₂ with an oxide layer of 50% Li and 50% Ti", "family": "dipole layers between amorphous silica and largely crystalline hafnia", "design": {"dopant": "Li", "codopant": "Ti", "share": 50}, "added_cations_1e14_per_cm2": {"Li": 3.63, "Ti": 3.63}, "method": "Learned potentials made this structure. NEP89 quenched the two films, and PET-MAD relaxed them, and then, with every mass set to 25 u, melted the middle of the stack at 5000 K, held it at 3200 K for 4.5 ps, cooled it to 1400 K in 9 ps and then to 100 K, and relaxed it. r²SCAN at 500 eV (PAW, Γ point, dipole correction) then relaxed it for up to 12 steps, towards 0.12 eV/Å. Atoms tagged 0 stayed where the potentials put them, and those tagged 2 moved as one body. The undoped stacks' and crystalline oxides' values were calculated beforehand in the DFT code, with the same PAW files. A threshold shift is the vacuum step of a blank, which is the same stack with a layer of HfO₂, less this stack's.", "check_against_measurements": "This method missed its check: for six elements, differences between mean shifts were 0.32 V off, where 0.25 was allowed and predicting no change gives 0.44. That supports a large change's direction, and not its size. The other quantities are unchecked. No measured shift was compared for Li. Measured with Ti alone, in other stacks: about +0.25 V for 1 nm of its oxide (Maeng et al., Applied Physics Letters 96, 082905, 2010).", "limits": "There is no silicon channel, gate metal or fixed charge, and the layer was put at the interface by hand. The potentials have no explicit long-range electrostatics. PET-MAD's energies favour large dipoles more than r²SCAN's do, so it probably exaggerates differences between layers. The slab's free faces can set its gap. The melt's height is fixed by an assumed volume for each oxide, which the added thickness mostly repeats.", "note": "This is one small glass. Its step scatters from glass to glass by 0.6 to 1.2 V, depending on the layer, so only the mean of many is a prediction. A state's shares are as the DFT code divides it among the atoms, and another division would give other shares.", "zero_of_the_shifts": "The blank only adds HfO₂ to HfO₂, which should shift nothing, yet its vacuum step lies 0.26 ± 0.05 V from that of the stack with no layer, for an unknown cause. So the zero of these shifts is unsure by about that much, and those from the blank were mostly more negative than the measured ones.", "threshold_shift_of_all_cells_V": {"mean": -0.652, "standard_error": 0.075, "cells": 128, "mean_from_the_stack_with_no_layer": -0.387}, "r2SCAN": {"vacuum_step_hafnia_less_silica_eV": -0.024, "slab_gap_eV": 2.99, "highest_filled_state_shares": {"O": 0.95, "Si": 0.0, "Hf": 0.05, "Ti": 0.0, "Li": 0.0}, "lowest_empty_state_shares": {"O": 0.17, "Si": 0.02, "Hf": 0.0, "Ti": 0.8, "Li": 0.01}, "threshold_shift_V": -1.62, "largest_force_left_eV_per_angstrom": 0.091, "dopants": {"Li": {"effective_coordination_number": 2.65, "oxygen_bond_angstrom": 1.932, "share_of_its_oxygens_on_Si": 0.9, "share_of_its_oxygens_on_Hf": 0.1}, "Ti": {"effective_coordination_number": 4.15, "oxygen_bond_angstrom": 1.847, "share_of_its_oxygens_on_Si": 0.57, "share_of_its_oxygens_on_Hf": 0.29}}, "Si_O_Si_bridges": 41, "oxygens_on_one_Si": 14, "O_O_bonds": 0}, "structure_from_the_learned_potentials": {"cell_angstrom": [10.5, 10.5, 28.0], "elements": "O O O O O O Si Si Si O O O Si O Si Si Si Si O O O O O Si O O O Si O O Si O O O Si O O O Si O O Si O O O O O Si Si O Si O O O O O Si O O Si O Si O Si Si Si O O Si O O O O Hf Hf O Hf Hf O O Hf O O O Hf O O O O O O O Hf O Hf O O O O O Hf Hf O O O Hf Hf Hf O Hf O Hf O O O Hf O Hf O O O O O Hf O O O O O Hf O O Hf O Hf O O O Hf O O Hf Hf O Ti Ti O O Li O O O O O Ti Li O Li Ti Li O O", "tags": "110011000000110100011000011101011011011011000001000010111000010101010111122221121222212121222121212221222112111121121212212111122212111111112212111111111111111111", "positions_angstrom": [[0.329, 4.085, 17.304], [3.203, 4.989, 10.35], [2.245, 6.961, 5.814], [9.739, 0.756, 5.027], [9.473, 5.998, 15.614], [9.279, 8.164, 13.515], [4.377, 3.445, 6.595], [8.325, 4.834, 6.375], [2.793, 5.748, 6.742], [3.972, 4.904, 5.963], [1.731, 2.239, 8.665], [9.006, 8.667, 5.355], [7.685, 0.02, 11.382], [6.814, 9.908, 10.118], [6.05, 4.673, 8.603], [10.122, 9.073, 12.495], [5.438, 9.182, 6.431], [8.047, 7.608, 6.152], [8.058, 1.578, 6.798], [2.653, 4.378, 12.89], [3.08, 7.682, 10.324], [2.16, 9.079, 7.564], [0.265, 2.458, 6.604], [9.608, 6.411, 8.386], [4.755, 3.789, 8.155], [6.91, 3.788, 9.634], [4.631, 6.692, 15.779], [0.858, 0.681, 14.466], [3.973, 8.956, 5.756], [8.83, 3.899, 11.355], [6.451, 1.424, 6.676], [0.813, 8.163, 11.767], [4.741, 6.038, 12.933], [10.213, 9.863, 7.234], [10.036, 4.938, 11.181], [0.869, 4.049, 10.899], [1.187, 9.284, 5.157], [5.397, 5.981, 9.397], [3.575, 0.897, 11.382], [9.506, 5.06, 7.488], [9.636, 5.959, 9.945], [4.234, 8.274, 15.907], [5.422, 9.258, 8.074], [1.712, 4.614, 7.214], [3.032, 2.526, 6.481], [6.487, 8.022, 6.025], [5.645, 2.652, 5.963], [3.761, 6.316, 9.602], [9.346, 2.083, 5.938], [3.34, 6.514, 8.055], [2.411, 8.58, 6.028], [6.914, 4.845, 7.222], [9.143, 9.765, 11.377], [8.411, 7.38, 7.761], [0.924, 9.521, 9.66], [0.453, 10.217, 13.226], [2.424, 3.964, 11.37], [0.404, 7.352, 8.158], [8.251, 6.157, 5.438], [1.647, 2.975, 7.236], [6.047, 0.08, 5.872], [1.934, 8.78, 10.786], [5.942, 1.275, 8.208], [7.474, 3.127, 11.01], [10.173, 9.781, 5.613], [5.674, 10.462, 9.139], [8.738, 3.546, 5.454], [4.437, 0.596, 10.016], [0.667, 8.96, 8.178], [7.891, 1.576, 10.873], [2.553, 10.141, 11.407], [2.244, 5.488, 15.479], [7.501, 5.79, 13.647], [2.084, 4.443, 21.441], [9.082, 4.437, 21.447], [0.333, 0.302, 21.149], [0.338, 7.026, 22.542], [7.312, 8.552, 18.771], [5.562, 9.556, 19.33], [7.336, 5.552, 21.162], [9.217, 0.72, 16.977], [7.336, 0.303, 21.156], [5.587, 5.883, 22.973], [0.317, 3.023, 20.958], [3.834, 1.774, 22.542], [5.896, 7.057, 18.605], [2.083, 0.634, 22.959], [2.975, 2.403, 11.082], [5.581, 3.071, 22.926], [0.671, 6.52, 18.05], [2.093, 8.326, 22.905], [3.852, 8.276, 20.953], [0.329, 1.775, 22.541], [8.771, 7.186, 18.378], [3.842, 7.028, 22.541], [9.08, 1.77, 18.783], [9.088, 8.324, 22.919], [5.006, 4.203, 14.643], [2.088, 5.887, 22.965], [2.076, 3.073, 22.908], [5.588, 9.688, 21.437], [0.09, 8.26, 18.827], [9.084, 0.628, 22.967], [3.837, 0.303, 21.147], [5.592, 8.325, 22.917], [7.4, 3.016, 18.697], [5.865, 0.561, 17.103], [5.587, 4.438, 21.449], [3.826, 0.879, 17.514], [3.836, 2.584, 18.868], [3.845, 3.926, 17.319], [5.34, 5.4, 17.608], [5.579, 0.628, 22.964], [7.644, 9.89, 17.273], [2.086, 4.092, 19.289], [7.332, 1.774, 22.549], [5.566, 4.233, 19.289], [9.083, 9.688, 21.44], [0.613, 1.51, 17.286], [9.091, 5.881, 22.971], [3.842, 3.024, 20.96], [7.451, 1.899, 16.852], [3.84, 5.55, 21.157], [1.968, 0.061, 17.604], [2.096, 1.527, 19.206], [3.541, 6.325, 18.374], [7.307, 4.69, 17.368], [9.075, 3.072, 22.924], [7.33, 3.021, 20.964], [2.086, 9.692, 21.433], [9.044, 9.46, 19.439], [0.334, 5.549, 21.156], [4.047, 8.22, 18.768], [5.106, 1.067, 15.245], [0.414, 2.762, 18.872], [5.764, 1.762, 18.789], [5.354, 8.997, 16.855], [1.95, 10.427, 15.492], [2.084, 5.192, 17.456], [2.088, 9.189, 19.24], [0.332, 8.274, 20.956], [7.34, 7.028, 22.548], [9.3, 5.452, 17.527], [7.342, 8.273, 20.958], [3.54, 5.259, 14.267], [9.177, 6.387, 13.922], [9.925, 1.052, 15.108], [4.38, 0.822, 12.753], [5.733, 9.146, 13.363], [6.936, 10.396, 12.76], [4.112, 9.093, 14.494], [2.079, 1.614, 13.872], [6.388, 3.328, 12.198], [0.086, 9.547, 17.343], [6.016, 4.854, 13.282], [3.554, 2.348, 9.132], [2.987, 8.558, 16.967], [6.092, 1.442, 13.479], [3.588, 0.508, 14.466], [0.794, 1.157, 9.727], [9.11, 4.272, 19.291], [10.211, 5.67, 12.596]]}, "structure_after_r2SCAN": {"cell_angstrom": [10.5, 10.5, 28.0], "elements": "O O O O O O Si Si Si O O O Si O Si Si Si Si O O O O O Si O O O Si O O Si O O O Si O O O Si O O Si O O O O O Si Si O Si O O O O O Si O O Si O Si O Si Si Si O O Si O O O O Hf Hf O Hf Hf O O Hf O O O Hf O O O O O O O Hf O Hf O O O O O Hf Hf O O O Hf Hf Hf O Hf O Hf O O O Hf O Hf O O O O O Hf O O O O O Hf O O Hf O Hf O O O Hf O O Hf Hf O Ti Ti O O Li O O O O O Ti Li O Li Ti Li O O", "tags": "110011000000110100011000011101011011011011000001000010111000010101010111122221121222212121222121212221222112111121121212212111122212111111112212111111111111111111", "positions_angstrom": [[0.386, 4.299, 17.267], [3.237, 5.044, 10.354], [2.245, 6.961, 5.814], [9.739, 0.756, 5.027], [9.507, 6.137, 15.572], [9.368, 8.331, 13.561], [4.377, 3.445, 6.595], [8.325, 4.834, 6.375], [2.793, 5.748, 6.742], [3.972, 4.904, 5.963], [1.731, 2.239, 8.665], [9.006, 8.667, 5.355], [7.71, 0.079, 11.375], [6.843, 9.939, 10.113], [6.05, 4.673, 8.603], [10.18, 9.218, 12.503], [5.438, 9.182, 6.431], [8.047, 7.608, 6.152], [8.058, 1.578, 6.798], [2.742, 4.48, 12.905], [3.11, 7.738, 10.309], [2.16, 9.079, 7.564], [0.265, 2.458, 6.604], [9.608, 6.411, 8.386], [4.755, 3.789, 8.155], [6.925, 3.813, 9.633], [4.641, 6.9, 15.706], [0.89, 0.89, 14.414], [3.973, 8.956, 5.756], [8.876, 3.932, 11.34], [6.451, 1.424, 6.676], [0.871, 8.278, 11.814], [4.785, 6.181, 12.876], [10.213, 9.863, 7.234], [10.068, 4.989, 11.196], [0.917, 4.121, 10.935], [1.187, 9.284, 5.157], [5.415, 6.005, 9.368], [3.603, 0.976, 11.37], [9.506, 5.06, 7.488], [9.65, 5.983, 9.942], [4.244, 8.481, 15.856], [5.422, 9.258, 8.074], [1.712, 4.614, 7.214], [3.032, 2.526, 6.481], [6.487, 8.022, 6.025], [5.645, 2.652, 5.963], [3.787, 6.359, 9.598], [9.346, 2.083, 5.938], [3.34, 6.514, 8.055], [2.411, 8.58, 6.028], [6.914, 4.845, 7.222], [9.178, 9.846, 11.363], [8.411, 7.38, 7.761], [0.931, 9.53, 9.65], [0.49, 10.416, 13.172], [2.471, 4.04, 11.402], [0.404, 7.352, 8.158], [8.251, 6.157, 5.438], [1.647, 2.975, 7.236], [6.047, 0.08, 5.872], [1.968, 8.842, 10.782], [5.942, 1.275, 8.208], [7.5, 3.188, 11.023], [10.173, 9.781, 5.613], [5.684, 10.47, 9.144], [8.738, 3.546, 5.454], [4.47, 0.642, 10.017], [0.667, 8.96, 8.178], [7.88, 1.633, 10.86], [2.573, 10.229, 11.358], [2.281, 5.702, 15.434], [7.519, 6.023, 13.565], [2.134, 4.659, 21.396], [9.131, 4.653, 21.402], [0.382, 0.518, 21.104], [0.388, 7.243, 22.498], [7.373, 8.758, 18.748], [5.607, 9.776, 19.255], [7.385, 5.768, 21.117], [9.256, 0.922, 16.951], [7.385, 0.519, 21.111], [5.637, 6.099, 22.928], [0.367, 3.239, 20.913], [3.884, 1.99, 22.497], [5.94, 7.286, 18.52], [2.132, 0.85, 22.914], [3.023, 2.487, 11.063], [5.631, 3.287, 22.882], [0.714, 6.731, 18.006], [2.142, 8.543, 22.86], [3.901, 8.492, 20.909], [0.378, 1.991, 22.496], [8.829, 7.409, 18.327], [3.892, 7.245, 22.497], [9.116, 1.988, 18.738], [9.138, 8.54, 22.874], [5.089, 4.43, 14.662], [2.138, 6.103, 22.92], [2.126, 3.289, 22.863], [5.638, 9.904, 21.393], [0.141, 8.476, 18.787], [9.134, 0.845, 22.922], [3.887, 0.519, 21.102], [5.642, 8.541, 22.872], [7.437, 3.224, 18.649], [5.901, 0.757, 17.082], [5.637, 4.654, 21.405], [3.857, 1.122, 17.45], [3.875, 2.807, 18.826], [3.888, 4.143, 17.27], [5.392, 5.61, 17.572], [5.629, 0.844, 22.92], [7.68, 10.098, 17.256], [2.141, 4.309, 19.24], [7.381, 1.991, 22.504], [5.605, 4.452, 19.239], [9.133, 9.904, 21.395], [0.646, 1.726, 17.25], [9.14, 6.097, 22.926], [3.892, 3.24, 20.916], [7.48, 2.101, 16.81], [3.889, 5.767, 21.112], [2.007, 0.29, 17.579], [2.14, 1.744, 19.173], [3.593, 6.536, 18.335], [7.356, 4.902, 17.336], [9.125, 3.288, 22.88], [7.38, 3.238, 20.919], [2.136, 9.908, 21.389], [9.103, 9.685, 19.39], [0.384, 5.765, 21.111], [4.087, 8.425, 18.735], [5.154, 1.241, 15.19], [0.454, 2.978, 18.835], [5.799, 1.979, 18.756], [5.39, 9.226, 16.736], [1.975, 10.656, 15.457], [2.13, 5.408, 17.422], [2.136, 9.414, 19.202], [0.382, 8.49, 20.912], [7.39, 7.244, 22.504], [9.351, 5.661, 17.507], [7.391, 8.489, 20.914], [3.598, 5.448, 14.268], [9.212, 6.541, 13.897], [9.965, 1.26, 15.063], [4.42, 0.92, 12.728], [5.676, 9.319, 13.336], [6.967, 10.475, 12.756], [4.065, 9.28, 14.437], [2.112, 1.804, 13.799], [6.432, 3.438, 12.216], [0.142, 9.76, 17.304], [6.067, 5.02, 13.25], [3.551, 2.384, 9.144], [3.02, 8.767, 16.939], [6.133, 1.564, 13.45], [3.611, 0.694, 14.458], [0.832, 1.17, 9.79], [9.159, 4.483, 19.247], [10.226, 5.773, 12.579]]}, "run_times": ["melt and quench of 2 cells with the learned potential PET-MAD, 64 runs (162 atoms): 2,114 to 5,623 s each on 4 vCPUs (AMD EPYC, Intel Xeon).", "r²SCAN relaxation, 128 runs (162 atoms): 72 to 1,006 s each on 16 vCPUs (AMD EPYC, Intel Xeon).", "HSE06 single point, 4 runs (162 atoms): 407 to 1,090 s each on 16 vCPUs (AMD EPYC, Intel Xeon)."]}